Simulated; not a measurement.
{"formula": "LiCa2CuN2", "space_group": "P4_2/mnm", "property": "effective masses", "method": {"name": "r²SCAN without spin–orbit coupling or phonons, as the bare bands' conductivity masses, averaged over each edge's carriers at 300 K", "program": "The DFT code and BoltzTraP2 26.3.1", "known_error": "We have no test on bands as narrow as its holes', whose masses depend strongly on the functional, and whose real carriers often hop as small polarons, while in our tests the electrons' masses of 12 semiconductors were 8% off HSE06's."}, "notes": ["A carrier's mass is the harmonic mean over directions.", "The distance to the next band is the least at one k-point, among the states within 0.1 eV of the edge.", "Spin–orbit coupling splits a degenerate valence top, and can make the holes' density-of-states mass lighter.", "The remaining notes are on the crystal's structure and ground state.", "The gap in r²SCAN is typically 20 to 30% too narrow, by our tests."], "structure": {"cell": {"a": 5.262, "c": 6.592}, "sites": [["Li", "2a", 0, 0, 0], ["Ca", "4d", 0, 0.5, 0.25], ["Cu", "2b", 0, 0, 0.5], ["N", "4f", 0.2524, 0.2524, 0]], "relaxed_in": "r²SCAN", "starting_structure": "a calculated one from the Materials Project"}, "values": {"electron_mass_mₑ": 0.87, "electron_masses_by_direction_mₑ": {"in the ab plane": 0.59, "along c": 11}, "electron_density_of_states_mass_mₑ": 2.5, "effective_density_of_conduction_states_at_300_K_per_cm3": 9.9e+19, "conduction_bottom_at": "Γ", "distance_to_the_next_conduction_band_eV": 0.0, "hole_mass_mₑ": 3.4, "hole_masses_by_direction_mₑ": {"in the ab plane": 2.4, "along c": 18}, "hole_density_of_states_mass_mₑ": 9.0, "effective_density_of_valence_states_at_300_K_per_cm3": 6.8e+20, "valence_top_at": "Γ", "distance_to_the_next_valence_band_eV": 0.0}, "ground_state": {"method": "r²SCAN", "program": "dft", "energy_above_hull_meV_per_atom": 0, "magnetic_order": "none"}, "notes_on_the_results": {"notes": ["Two bands meet at the conduction bottom, to within 5 meV.", "Two bands meet at the valence top, to within 5 meV."]}, "run_times": {"this_property": ["r²SCAN single point with band energies, 3 runs (12 atoms, 54 k-points): from 7 s (bands at 1 k-point) to 19 s (bands at 100 k-points) on 4 vCPUs, summing to 45 s.", "r²SCAN single point with band energies, 4 runs (12 atoms, 54 k-points): from 7 s (bands at 206 k-points) to 8 s (bands at 320 k-points) on 16 vCPUs (AMD EPYC), summing to 30 s.", "BoltzTraP2, band interpolation and Boltzmann transport (12 atoms, 7 bands, 571 irreducible k-points): 16 s on 4 vCPUs (Intel Xeon).", "Together these used 12 vCPU-minutes."]}}